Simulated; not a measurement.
{"material": "amorphous Sn₆₅In₂₅Ga₁₀ oxide", "nominal_atomic_percent": {"Ga": 3.54, "In": 8.85, "O": 64.6, "Sn": 23.01}, "how_its_cells_were_made": "The learned potential PET-MAD-S 1.6 cooled 6 melts of about 100 atoms (starting temperature 3600 to 3900 K) at 78 to 85 K/ps, with its pressure corrected to DFT's, to 45% of their starting temperature, and then to 300 K in a few ps. VASP, in r²SCAN+rVV10 without spin, then relaxed each glass's atoms and volume at 0 K. Springs kept the hot anions from pairing. So fast a quench leaves more disorder than a real glass has, and the composition may really crystallise or unmix.", "cell": "Number 1 of 6. One cell's values scatter about the glass's.", "atoms_in_the_cell": {"Ga": 3, "In": 9, "O": 64, "Sn": 23}, "structure": {"method": "A learned potential's quench, last relaxed in r²SCAN+rVV10 by our DFT code.", "cubic_cell_side_angstrom": 10.743, "positions_angstrom": {"Ga": [[0.87, 3.1, 5.66], [5.47, 9.74, 8.85], [7.91, 7.28, 2.04]], "In": [[9.76, 5.99, 10.27], [9.97, 5.0, 3.37], [3.29, 10.12, 3.34], [4.41, 0.54, 0.38], [1.96, 6.45, 4.74], [0.3, 8.31, 1.99], [9.39, 2.42, 1.41], [9.06, 8.53, 5.45], [8.46, 2.47, 5.81]], "O": [[0.96, 6.42, 2.93], [0.78, 7.02, 0.06], [10.33, 1.82, 5.14], [6.84, 8.83, 1.84], [2.97, 8.08, 5.6], [1.3, 2.8, 7.46], [8.86, 3.95, 9.99], [6.78, 5.61, 8.67], [5.16, 5.2, 0.69], [0.41, 5.03, 8.45], [2.36, 4.76, 10.13], [8.83, 6.81, 3.64], [5.45, 6.56, 5.48], [2.19, 3.45, 4.43], [4.2, 4.38, 8.48], [6.77, 2.18, 7.02], [2.53, 0.92, 1.42], [4.87, 2.54, 4.06], [3.88, 2.49, 6.51], [10.64, 0.68, 2.06], [4.37, 8.3, 3.32], [7.54, 3.42, 1.73], [9.27, 6.86, 8.51], [6.26, 0.13, 10.2], [3.38, 1.92, 9.74], [5.25, 0.2, 2.49], [2.76, 5.22, 6.25], [5.68, 8.48, 7.44], [9.39, 1.42, 7.79], [1.25, 9.21, 3.59], [4.68, 10.36, 5.01], [10.41, 4.96, 1.23], [2.02, 0.92, 4.07], [0.08, 2.38, 10.6], [8.25, 4.15, 4.39], [4.89, 2.45, 1.15], [6.47, 6.19, 2.83], [5.93, 4.27, 5.82], [8.49, 9.21, 7.41], [0.14, 4.82, 5.34], [0.67, 8.81, 8.6], [10.69, 9.93, 6.09], [3.65, 5.52, 3.66], [3.86, 9.51, 9.92], [9.07, 3.95, 7.23], [1.49, 9.43, 0.67], [4.81, 0.4, 7.77], [2.7, 7.25, 8.34], [6.94, 8.53, 9.72], [3.1, 7.01, 1.01], [9.22, 8.39, 1.14], [9.53, 10.55, 10.18], [2.71, 3.87, 1.64], [0.02, 3.1, 2.88], [1.12, 0.55, 8.98], [2.44, 10.57, 6.68], [6.95, 8.83, 4.82], [9.15, 9.86, 3.82], [7.78, 0.73, 1.81], [7.07, 1.2, 4.46], [7.93, 6.23, 0.53], [6.06, 3.21, 9.7], [0.31, 7.3, 6.06], [8.19, 6.64, 6.23]], "Sn": [[9.96, 5.75, 6.94], [0.8, 0.5, 0.22], [6.05, 3.95, 7.82], [5.01, 8.43, 5.47], [10.03, 10.32, 8.18], [6.19, 2.11, 2.59], [4.01, 4.07, 5.09], [2.44, 5.27, 8.2], [2.81, 1.29, 7.92], [0.14, 0.11, 4.15], [7.82, 9.83, 0.28], [1.9, 2.41, 2.71], [1.6, 8.81, 6.83], [2.28, 8.22, 10.04], [4.61, 6.59, 2.26], [7.04, 4.57, 0.03], [7.08, 5.74, 4.73], [10.21, 3.0, 8.72], [4.06, 3.68, 10.53], [7.11, 10.16, 3.35], [7.39, 7.5, 8.09], [5.35, 1.23, 5.93], [1.63, 5.48, 1.16]]}}, "density": {"method": "The volume that VASP's r²SCAN+rVV10 gave after the learned potential's quench.", "known_error": "It was 4% from the measured density (root mean square) in 45 oxide glasses and dense films.", "g_per_cm3": 6.69}, "thermal_conductivity": {"method": "Calculated by the harmonic theory of Allen and Feldman, in r²SCAN+rVV10 without spin, by our plane-wave PAW DFT code. That relaxed the cell's atoms again at its volume, to 0.003 eV/Å, and found its force constants by perturbation theory, at 500 eV and Γ. They were interpolated to 4×4×4 wavevectors, with the long-ranged forces of the Born charges. A mode's diffusivity sums its couplings to the others by the heat flux, and we gave that sum's delta function a Gaussian's standard deviation of 1.1 meV, which is four spacings of the lower half of the modes. The modes have Bose–Einstein statistics, and the structure is frozen at every temperature. Anharmonicity, the long free paths of sound waves, any electrons' heat and a film's interfaces are left out.", "known_error": "It usually reads low, and it failed its check on films. For about 55 bulk oxide glasses at room temperature, it gave a median 0.8 of the measured value, and 0.65 to 1.1 for eight in ten. About a quarter of those were measured as diffusivities, which we multiplied by our own heat capacities. For 19 oxide and nitride films the median was 0.8 too, but that range was 0.5 to 1.6, and it predicted the changes between one laboratory's films no better than assuming none. In–Zn and In–Ga–Zn oxides read 0.45 to 0.75, and no oxide of Hf or Zr could be checked. Other temperatures are nearly unchecked, and the cold values can be much lower still, as Si₃N₄'s was at 100 K.", "at_300_k_w_per_m_k": 0.861, "along_x_y_and_z_at_300_k_w_per_m_k": [0.869, 0.824, 0.889], "by_temperature_w_per_m_k": {"100 K": 0.458, "150 K": 0.618, "200 K": 0.729, "250 K": 0.807, "300 K": 0.861, "400 K": 0.927, "500 K": 0.963, "600 K": 0.984}}, "dielectric_response": {"method": "Perturbation theory in r²SCAN+rVV10 by our DFT code, on a shifted 2×2×2 mesh, with the ions' part from the harmonic modes at Γ. One soft mode can dominate that part in a cell.", "known_error": "These weren't themselves checked against measurements. In 356 oxide cells both constants were a median 2% above those of a method in VASP, whose static constant erred by about 25% against measured oxides. That one was 1.6 to 1.8 times too high for five of nine films with much La or Zr, and only 0.4 to 0.6 of the four highest measured constants, those of Nb₂O₅, SrTa₂O₆, LaLuO₃ and a bismuth borate.", "electronic_dielectric_constant": 4.4, "static_dielectric_constant": 17.9, "mean_born_charges_e": {"Ga": 3.05, "In": 3.39, "O": -2.11, "Sn": 4.15}}, "run_times": ["r²SCAN+rVV10 relaxation, perturbation theory with a field and Allen–Feldman sums in our DFT code (99 atoms): 641 s on 16 vCPUs (AMD EPYC)."]}